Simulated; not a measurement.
{"material": "amorphous Si₄₃N₂₇C₂₁H₉ at 2.811 g/cm³", "nominal_atomic_percent": {"C": 21.0, "H": 9.0, "N": 27.0, "Si": 43.0}, "how_its_cells_were_made": "Learned potentials (NEPs) cooled 6 melts of about 108 atoms (starting temperature 4000 K) at 8.8 to 35 K/ps, at the stated density. Of several coolings of each, the amorphous one of lowest energy was annealed by the learned potential PET-MAD. The amorphous ones were 3 from the NEP fitted to PBEsol. VASP, in r²SCAN+rVV10 without spin, then relaxed each glass's atoms at 0 K. Springs hindered gas molecules from forming while it was hot. The density is an input. So fast a quench leaves far more dangling bonds than a real film has, and the composition may really crystallise or unmix.", "cells": 3, "density": {"method": "It's an input.", "g_per_cm3": 2.81}, "pressure": {"method": "The static pressure at that density, in r²SCAN+rVV10 by our DFT code.", "known_error": "It was within 1.5 GPa of VASP's in 19 films. It depends on the quench, and isn't a prediction of a deposited film's stress.", "gpa": -5.3}, "thermal_conductivity": {"method": "Calculated by the harmonic theory of Allen and Feldman, in r²SCAN+rVV10 without spin, by our plane-wave PAW DFT code. That relaxed each cell's atoms again at its volume, to 0.003 eV/Å, and found its force constants by perturbation theory, at 500 eV and the k-point (¼, ¼, ¼). They were interpolated to 4×4×4 wavevectors, with the long-ranged forces of the Born charges. A mode's diffusivity sums its couplings to the others by the heat flux, and we gave that sum's delta function a Gaussian's standard deviation of 1.7 to 1.8 meV, which is four spacings of the lower half of the modes. The modes have Bose–Einstein statistics, and the structure is frozen at every temperature. Anharmonicity, the long free paths of sound waves, any electrons' heat and a film's interfaces are left out.", "known_error": "It failed its check, and can read far too low. For 17 films of silicon nitride, silicon and carbon at room temperature, it gave a median 0.7 of the measured value, and 0.4 to 1.0 for eight in ten. It told them apart no better than one constant does. Hydrogenated silicon came out at a third of the measured value, and a bulk diamond-like carbon at under a tenth. Three carbon films read 0.8 to 1.5 at room temperature, and 0.4 to 0.9 at 100 K.", "numerical_tests": "In tests on ten networks' cells, more k-points moved the value at 300 K by 1% or less, and the Born charges' forces by up to 3%. Twice the atoms raised silicon's by 11%. VASP's force constants, with our own sum, agreed within about 1% in one cell.", "cautions": ["Some of these results are doubtful; see the notes after them."], "at_300_k_w_per_m_k": 1.35, "its_standard_error_over_the_cells": 0.03, "by_cell_at_300_k_w_per_m_k": {"1": 1.4, "2": 1.33, "3": 1.32}, "thermal_diffusivity_at_300_k_mm2_per_s": 0.649, "by_temperature_w_per_m_k": {"100 K": 0.513, "150 K": 0.825, "200 K": 1.06, "250 K": 1.23, "300 K": 1.35, "400 K": 1.51, "500 K": 1.6, "600 K": 1.66}, "notes_on_the_results": {"cautions": ["In cells 1 and 3, halving or doubling the Gaussian changes the value at 300 K by 11 to 12%.", "In every cell, halving or doubling the Gaussian changes the value at 100 K by 23 to 28%."]}}, "minimum_thermal_conductivity": {"method": "Cahill and Pohl's formula, for comparison, with the speeds of sound from Voigt's averages of VASP's r²SCAN+rVV10 elastic constants. For those a learned potential proposed how the ions follow a strain.", "known_error": "For 17 films, the value at 300 K was a median 0.75 of the measured one, and 0.55 to 1.5 for eight in ten. It told them apart no better than one constant does.", "longitudinal_and_transverse_speeds_km_per_s": [10.2, 6.25], "at_300_k_w_per_m_k": 1.6, "at_high_temperature_w_per_m_k": 2.6}, "thermodynamics": {"method": "Our harmonic sums over the same r²SCAN+rVV10 modes of our DFT code, at constant volume.", "known_error": "They weren't checked against measurements. They leave out anharmonicity, expansion, the glass transition and the configurational entropy.", "heat_capacity_j_per_g_k": {"100 K": 0.159, "150 K": 0.323, "200 K": 0.481, "250 K": 0.621, "300 K": 0.739, "400 K": 0.913, "500 K": 1.03, "600 K": 1.1}, "vibrational_entropy_at_300_k_j_per_k_and_mole_of_atoms": 9.65, "zero_point_energy_mev_per_atom": 119.0}, "vibrations": {"method": "Our sums over the same harmonic r²SCAN+rVV10 modes and Allen–Feldman diffusivities of our DFT code, with the cells pooled. A participation ratio is 1 where all atoms share a mode's energy equally.", "known_error": "They weren't checked against measurements. In four cells of various glasses, VASP's wavenumbers agreed within about 5 cm⁻¹ (root mean square). So small a cell describes the lowest band poorly, and overstates a localised mode's participation ratio.", "columns": ["per cent of the modes", "their mean diffusivity in mm²/s", "per cent of the conductivity at 300 K", "their mean participation ratio at Γ", "per cent of the infrared intensity at Γ, by the Born charges of every cell"], "by_wavenumber_per_cm": {"0 to 200": [5.8, 1.791, 28.0, 0.37, 0.5], "200 to 400": [26.1, 0.757, 46.5, 0.44, 2.8], "400 to 600": [20.0, 0.472, 17.3, 0.41, 9.1], "600 to 800": [21.4, 0.203, 5.2, 0.26, 46.4], "800 to 1000": [18.5, 0.201, 2.8, 0.19, 32.7], "1000 to 1200": [5.2, 0.09, 0.2, 0.05, 6.1], "1200 to 1400": [0.2, 0.0, 0.0, 0.02, 0.0], "1800 to 2000": [0.1, 0.034, 0.0, 0.01, 0.9], "2000 to 2200": [0.4, 0.0, 0.0, 0.01, 0.3], "2200 to 2400": [0.8, 0.003, 0.0, 0.02, 0.6], "2800 to 3000": [0.3, 0.0, 0.0, 0.01, 0.0], "3000 to 3200": [0.8, 0.0, 0.0, 0.01, 0.1], "3200 to 3400": [0.1, 0.0, 0.0, 0.01, 0.0], "3400 to 3600": [0.3, 0.0, 0.0, 0.01, 0.3]}}, "dielectric_response": {"method": "Perturbation theory in r²SCAN+rVV10 by our DFT code, on a shifted 2×2×2 mesh, with the ions' part from the harmonic modes at Γ. One soft mode can dominate that part in a cell, so these are medians over every cell.", "known_error": "These weren't checked against measurements, and defect levels in a quenched cell's gap can inflate them. In 16 cells the electronic constant was a median 7% above that of a method in VASP, and the static one 11%.", "electronic_dielectric_constant": 5.61, "static_dielectric_constant": 9.63, "mean_born_charges_e": {"C": -2.35, "H": -0.15, "N": -2.73, "Si": 2.94}}, "notes_on_the_results": {"remarks": ["3 of the 6 melts ended with crystallites or stacked layers, and are left out."]}, "run_times": ["r²SCAN+rVV10 relaxation, perturbation theory with a field and Allen–Feldman sums in our DFT code, 3 runs (107 to 110 atoms): 601 to 637 s each on 16 vCPUs (AMD EPYC)."]}